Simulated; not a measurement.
{"formula": "La2MgZn2", "space_group": "P4/mbm", "property": "magnetic ground state among collinear orders", "method": {"name": "r²SCAN", "program": "dft", "known_error": "On metals with no moment on V to Ni or in an f shell in our tests, it told rightly whether a magnet has a net moment or is an antiferromagnet in 4 of 7, gave moments to 7 of 18 that have no magnetic order, and made weak magnets' moments several times too large. Its competing phases and elements may have used any of our builds. Put on one zero, their energies agreed within 0.13 meV per atom in nine of ten, but about one magnetic run in fifty ended in another state."}, "notes": ["The moments are spins alone, and a site's is that within a sphere whose radius is about 0.4 of its atom's shortest bond.", "The polarisation is averaged over about 0.1 eV."], "caution": "Some of these results are doubtful; see the notes after them.", "values": {"magnetic_order": "ferromagnetic", "kind_of_order_is_decided_in_this_method": false, "net_moment_μB_per_formula_unit": 1.28, "magnetisation_T": 0.11, "site_moments_μB": {"La": 0.17, "Mg": 0.05, "Zn": 0.05}, "spin_polarisation_at_fermi_level_percent": 24, "list_of_orders": [{"order": "parallel spins", "energy_meV_per_magnetic_atom": 0}, {"order": "no moments", "energy_meV_per_magnetic_atom": 8.5}]}, "structure": {"cell": {"a": 8.157, "c": 4.059}, "sites": [["La", "4g", 0.1698, 0.6698, 0], ["Mg", "2b", 0, 0, 0.5], ["Zn", "4h", 0.3746, 0.8746, 0.5]], "relaxed_in": "r²SCAN", "starting_structure": "a calculated one from the Alexandria database"}, "ground_state": {"method": "r²SCAN", "program": "dft", "energy_above_hull_meV_per_atom": 43}, "notes_on_the_results": {"notes": ["A rougher run with slight opposed spins ended close enough in energy to parallel spins that those may not be the lowest, so the kind of order isn't decided.", "By their coarse meshes of k-points, the list's energies can be several meV off.", "DFT often gives a metal weak moments that the real one lacks, so this one's may not be real.", "This is the lowest state found from 12 collinear starts. The list's distances and energies, per La, are from rougher runs with fewer k-points, on the structure relaxed from parallel spins. With the two compared states relaxed and with the full k-points, the best other state lies 13.0 meV per La higher. Most of the moment lies outside the spheres of the atoms that count as magnetic, so these energies aren't couplings between those atoms' spins. One rougher run, whose opposed spins are slight within the atomic spheres, ended 5.2 meV per La above parallel spins, and isn't counted among the other states. So parallel spins may lead by less or not at all."]}}